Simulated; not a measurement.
{"formula": "C6H21Cl3N2", "space_group": "P2_1", "property": "spin–orbit splittings at the band edges", "method": {"name": "r²SCAN with spin–orbit coupling", "program": "dft", "known_error": "In our tests on 11 semiconductors with no atom heavier than tellurium, r²SCAN's split-off energies were typically 5% under the measured ones (in Carrier and Wei, arXiv:cond-mat/0403409), while its gaps are usually too narrow, and its spin splittings have had only one test against measurement (Sakano et al., arXiv:1205.3005)."}, "notes": ["The bands, and so the gap, were made self-consistent with spin–orbit coupling, with no atom moved.", "Coordinates of k are in the reciprocal axes of the conventional cell.", "The remaining notes are on the crystal's structure and ground state.", "In a crystal of molecules, the gap in r²SCAN+rVV10 was typically 35 to 45% narrower than by G₀W₀ in our tests."], "values": {"r²SCAN_gap_without_the_coupling_eV": 6.18, "r²SCAN_gap_with_the_coupling_eV": 6.17, "valence_top_at": "near k = (0.13, 0, −0.5)", "conduction_bottom_at": "Γ", "valence_spin_splitting_meV": 13, "valence_spin_splitting_coefficient_α_eV_Å": 0.06, "conduction_spin_splitting_meV": 0, "conduction_spin_splitting_coefficient_α_eV_Å": "under 0.05"}, "structure": {"cell": {"a": 5.319, "b": 10.13, "c": 11.111, "beta": 91.29}, "sites": [["C", "2a", 0.1127, 0, 0.4559], ["C", "2a", 0.1081, 0.6603, 0.8393], ["C", "2a", 0.155, 0.1358, 0.6377], ["C", "2a", 0.1716, 0.8931, 0.8951], ["C", "2a", 0.1954, 0.2723, 0.0325], ["C", "2a", 0.2231, 0.6523, 0.4922], ["H", "2a", 0.0215, 0.4426, 0.598], ["H", "2a", 0.0365, 0.0887, 0.186], ["H", "2a", 0.0505, 0.1744, 0.7131], ["H", "2a", 0.0723, 0.9868, 0.9007], ["H", "2a", 0.0915, 0.2402, 0.9521], ["H", "2a", 0.1219, 0.3147, 0.2085], ["H", "2a", 0.1139, 0.4894, 0.3969], ["H", "2a", 0.1355, 0.7259, 0.549], ["H", "2a", 0.1953, 0.0775, 0.4017], ["H", "2a", 0.2128, 0.6268, 0.9189], ["H", "2a", 0.2357, 0.6765, 0.7655], ["H", "2a", 0.2602, 0.9371, 0.4939], ["H", "2a", 0.2393, 0.2156, 0.5867], ["H", "2a", 0.2849, 0.3671, 0.0167], ["H", "2a", 0.2655, 0.8703, 0.9808], ["H", "2a", 0.3002, 0.0678, 0.6697], ["H", "2a", 0.3079, 0.8961, 0.8235], ["H", "2a", 0.3158, 0.6993, 0.4171], ["H", "2a", 0.335, 0.1985, 0.0585], ["H", "2a", 0.3564, 0.5935, 0.545], ["H", "2a", 0.4239, 0.7805, 0.1913], ["N", "2a", 0.0157, 0.2876, 0.1318], ["N", "2a", 0.0225, 0.564, 0.444], ["Cl", "2a", 0.3443, 0.3298, 0.3597], ["Cl", "2a", 0.35, 0.6297, 0.1482], ["Cl", "2a", 0.4896, 0.916, 0.2304]], "relaxed_in": "r²SCAN+rVV10", "starting_structure": "a measured one from the Crystallography Open Database"}, "ground_state": {"method": "r²SCAN+rVV10", "program": "dft", "energy_above_hull_meV_per_atom": 89, "magnetic_order": "none"}, "notes_on_the_results": {"notes": ["Without the coupling, neither edge is a threefold level that lies clear of the other bands, so no split-off energy is given.", "Spins at the valence edge: the band's two branches lie 13 meV apart. The edge lies 0.148 Å⁻¹ from the zone-boundary point k = (0, 0, 0.5), where time reversal makes them meet, and 7.4 meV higher than the band there. Near that point they part by 2αk, with a linear coefficient α of 0.06 eV Å roughly along [1 0 0] and under 0.05 across it. The spins point towards the point or away from it, in a radial pattern, one way where k lies roughly along [3 0 −2] and the other way where it lies across that. Their component along any one axis makes up at most 71% of their squared length, with each direction of k weighted by its splitting squared. Rashba's pattern makes up 12% of the spins' squared length, with the same weights.", "Spins at the conduction edge: the band's two branches lie within 1 meV of each other. Near Γ they have no splitting that is linear in k, or one with a coefficient under 0.05 eV Å.", "The remaining notes are on the crystal's structure and ground state.", "Its volume ends 5% smaller than in the measured structure from which it began. The calculation leaves out thermal and zero-point expansion."]}, "run_times": {"this_property": ["r²SCAN single point, 2 runs (64 atoms): 7 s (16 k-points) and 18 s (72 k-points) on 16 vCPUs (AMD EPYC).", "r²SCAN single point with band energies, 3 runs (64 atoms, 16 k-points): from 13 s (bands at 20 k-points) to 27 s (bands at 69 k-points) on 16 vCPUs, summing to 60 s.", "r²SCAN+SOC single point with band energies (64 atoms, 16 k-points, with a search for the band edges over many further k-points): 3.5 min on 16 vCPUs (Intel Xeon).", "Together these used 78 vCPU-minutes."]}}